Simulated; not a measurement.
{"formula": "Pd14PtZn", "space_group": "Amm2", "property": "Bader charges", "method": {"name": "r²SCAN, with Bader's analysis of the density", "program": "our DFT code", "known_error": "In our tests on over 100 crystals, our DFT code's and VASP's mean charges of an element differed by 0.01 e in the median, and by about 0.3 e at most, in perchlorates, where our DFT code's match a calculation with all the electrons."}, "notes": ["Sites are numbered by element in the order of the structure's list, and are given only where an element's atoms differ by 0.05 e or more.", "A Bader charge is not an oxidation state: in a salt it's usually smaller, and in an alloy it also counts how the atoms share the space.", "Our own script averages the atoms' charges, and gives any maximum of the density on a bond between two like atoms of a non-metal or metalloid to those atoms.", "Electrons between the atoms, as in an electride, count as an atom's unless the density has a maximum there.", "The values leave out spin–orbit coupling."], "caution": "The crystal's structure or ground state is in some doubt; see the notes after the results.", "structure": {"cell": {"a": 9.06, "b": 5.514, "c": 9.535}, "sites": [["Pd", "2a", 0, 0, 0.0002], ["Pd", "2a", 0, 0, 0.5], ["Pd", "4c", 0.2496, 0, 0.1679], ["Pd", "4c", 0.2519, 0, 0.6688], ["Pd", "4d", 0, 0.2494, 0.7505], ["Pd", "4e", 0.5, 0.2494, 0.0862], ["Pd", "8f", 0.2539, 0.2482, 0.9169], ["Pt", "2b", 0.5, 0, 0.3343], ["Zn", "2b", 0.5, 0, 0.8346]], "relaxed_in": "r²SCAN", "starting_structure": "a calculated one from the Alexandria database"}, "values": {"mean_charges_e": {"Pd": -0.02, "Pt": -0.32, "Zn": 0.64}, "charges_of_unlike_sites_e": {"Pd1": -0.02, "Pd2": 0.0, "Pd3": 0.01, "Pd4": -0.04, "Pd5": -0.01, "Pd6": -0.05, "Pd7": -0.03}, "mean_basin_volumes_Å3": {"Pd": 15.0, "Pt": 17.2, "Zn": 10.9}}, "ground_state": {"method": "r²SCAN", "program": "our DFT code", "energy_above_hull_meV_per_atom": 18, "magnetic_order": "ferromagnetic"}, "notes_on_the_results": {"notes": ["The remaining notes are on the crystal's structure and ground state.", "Another structure of this formula, one built by analogy with a form of MgPd₁₄Pt, in space group P4/mmm, lies 15 meV per atom below the crystal.", "DFT often gives a metal weak moments that the real one lacks, so this one's may not be real."]}, "run_times": {"this_property": ["Our DFT code, r²SCAN single point with Bader charges (16 atoms, 1,008 k-points, spin-polarised): 6.5 min on 16 vCPUs (Intel Xeon)."]}}